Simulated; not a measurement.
{"formula": "SrP8N14", "space_group": "Cmcm", "property": "band gap under pressure", "method": {"name": "r²SCAN, from cells of slightly less and more volume with the shape and atoms relaxed, at 0 K", "program": "dft", "known_error": "In our tests of r²SCAN on nine mostly stiff crystals without moments, the gap's dE/d ln V was on average 1.0 eV from the measured one and its dE/dP 7 meV per GPa, though a soft crystal's error per GPa can be many times that."}, "notes": ["The remaining notes are on the crystal's structure and ground state.", "The gap in r²SCAN is typically 20 to 30% too narrow, by our tests."], "structure": {"cell": {"a": 8.62, "b": 5.121, "c": 24.476}, "sites": [["Sr", "4a", 0, 0, 0], ["P", "16h", 0.1658, 0.2185, 0.1889], ["P", "16h", 0.1728, 0.4739, 0.5895], ["N", "8f", 0, 0.1247, 0.1706], ["N", "8f", 0, 0.3811, 0.5759], ["N", "8g", 0.2072, 0.2499, 0.25], ["N", "16h", 0.207, 0.2387, 0.0658], ["N", "16h", 0.2069, 0.4928, 0.6587]], "relaxed_in": "r²SCAN", "starting_structure": "a calculated one from the Open Quantum Materials Database"}, "values": {"gap_slope_with_pressure_meV_per_GPa": 18.2, "gap_slope_with_log_volume_eV": -2.4, "least_direct_gap_slope_with_log_volume_eV": -2.4, "hydrostatic_bulk_modulus_GPa": 132}, "ground_state": {"method": "r²SCAN", "program": "dft", "energy_above_hull_meV_per_atom": 0, "band_gap_eV": 4.68, "magnetic_order": "none"}, "notes_on_the_results": {"notes": ["With 2% less and more volume (steps of 0.02 in ln V), and the shape and atoms relaxed, the pressure changes by +2.77 and −2.50 GPa, which is a bulk modulus of 132 GPa. Each 1% of volume changes a by 0.26%, b by 0.28% and c by 0.46%.", "The r²SCAN gap changes by +47 meV when squeezed and by −48 meV when stretched, so dE/d ln V is −2.40 eV and dE/dP is 18.2 meV per GPa.", "The gap stays direct, so the least direct gap has nearly the same slope."]}, "run_times": {"this_property": ["r²SCAN relaxation in a fixed cell, 8 runs (46 atoms, 96 k-points): from 25 s (4 steps) to 73 s (7 steps) on 16 vCPUs (AMD EPYC), summing to 6.2 min.", "r²SCAN single point with band energies, 3 runs (46 atoms, bands at 23 k-points): from 10 s (25 k-points) to 20 s (21 k-points) on 16 vCPUs (AMD EPYC), summing to 44 s.", "Together these used 1.8 vCPU-hours."]}}